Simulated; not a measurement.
{"formula": "AgHf4S8", "space_group": "F-43m", "property": "relaxed structure and formation energy", "method": {"name": "r²SCAN", "program": "dft", "known_error": "On compounds other than oxides and halides in our tests, it missed measured formation enthalpies by 0.06 eV per atom and volumes by 1.6% on average. Its competing phases and elements may have used any of our builds. Put on one zero, their energies agreed within 0.13 meV per atom in nine of ten, but about one magnetic run in fifty ended in another state."}, "notes": ["A learned potential took the relaxation's first steps, and DFT finished it. No distortion of lower symmetry was looked for, except any that an order of spins or orbitals brings, so the crystal may be unstable against one.", "The values with spin–orbit coupling rest on a further run, with no atom moved. All the others leave it out.", "The hull is built from a list of measured and predicted phases of these elements, in the same method. Most of those were relaxed by a learned potential and then loosely by DFT, which in a few left the potential's cell as it was.", "In our tests the cohesive energies of 22 transition metals missed by 0.4 eV per atom on average, and a compound carries its elements' errors in proportion.", "The states at the Fermi level are averaged over about 0.1 eV.", "A label such as S1 counts that element's sites, in the structure's order.", "The formation energy is relative to fcc Ag, hcp Hf and orthorhombic S₈.", "Our list of phases has no other structure of this formula, so none was compared."], "values": {"formation_energy_eV_per_atom": -1.618, "energy_above_hull_meV_per_atom": 47, "cohesive_energy_eV_per_atom": 5.61, "band_gap_eV": 0.0, "states_at_fermi_level_per_eV_per_atom": 0.29, "unenhanced_sommerfeld_coefficient_mJ_per_K2_per_mol_of_atoms": 0.68, "density_g_per_cm3": 6.13, "volume_Å3_per_atom": 22.48, "magnetic_order": "none", "formation_energy_with_spin_orbit_eV_per_atom": -1.615, "band_gap_with_spin_orbit_eV": 0.0, "states_at_fermi_level_with_spin_orbit_per_eV_per_atom": 0.29, "dimensions_of_bonding": 3, "is_polar": false, "nearest_neighbours_Å": {"Ag–S": 2.46, "Hf–S": 2.54}, "neighbours": {"Ag": "4 S at 2.46 Å [AgS₄ tetrahedron]", "Hf": "6 S (3 at 2.54 and 3 at 2.57 Å) [HfS₆ octahedron, angles 84 to 94°]", "S1": "1 Ag at 2.46 Å and 3 Hf at 2.57 Å", "S2": "3 Hf at 2.54 Å"}, "shortest_distances_of_other_pairs_Å": {"Hf–Hf": 3.63}, "lowest_mixture_of_other_formulas": [{"formula": "HfS2", "space_group": "P-3m1", "share_of_atoms": 0.923, "formation_energy_eV_per_atom": -1.804, "structure_is_from": "the Materials Project"}, {"formula": "Ag", "share_of_atoms": 0.077}], "energy_above_that_mixture_meV_per_atom": 47}, "structure": {"cell": {"a": 10.535}, "sites": [["Ag", "4a", 0, 0, 0], ["Hf", "16e", 0.3781, 0.3781, 0.3781], ["S", "16e", 0.1346, 0.1346, 0.1346], ["S", "16e", 0.6195, 0.6195, 0.6195]], "relaxed_in": "r²SCAN", "before_relaxation": {"source": "a calculated one from the Alexandria database", "space_group": "F-43m", "cell": {"a": 10.574}, "sites": [["Ag", "4a", 0, 0, 0], ["Hf", "16e", 0.3783, 0.3783, 0.3783], ["S", "16e", 0.1349, 0.1349, 0.1349], ["S", "16e", 0.6193, 0.6193, 0.6193]]}}, "notes_on_the_results": {"notes": ["Through its 4 S, Ag shares corners with 12 Hf. Through its 6 S, Hf shares edges with 6 Hf, and corners with 3 Ag.", "No lower state came from starting with parallel spins.", "Its Fermi level lies about 0.7 eV above a gap of about 1.0 eV, with 1 electron between them for every 13 atoms."]}, "run_times": {"relaxation_and_ground_state": ["The learned potential PET-MAD, first guess at the structure, which DFT may not use (13 atoms): 11 s on 4 vCPUs (Intel Xeon).", "r²SCAN single point, 5 runs (13 atoms): from 11 s (5×5×5 k-mesh, light settings) to 21 s (7×7×7 k-mesh) on 4 vCPUs (AMD EPYC), summing to 83 s.", "r²SCAN relaxation (13 atoms, 5×5×5 k-mesh, 4 steps): 21 s on 4 vCPUs (AMD EPYC).", "r²SCAN single point with band energies (13 atoms, 6×6×6 k-mesh, bands at 47 k-points): 10 s on 16 vCPUs (AMD EPYC).", "r²SCAN single point with density of states (13 atoms, 4×4×4 k-mesh, 8×8×8 k-mesh for the density of states): 14 s on 4 vCPUs (AMD EPYC).", "r²SCAN+SOC single point with density of states (13 atoms, 4×4×4 k-mesh, 8×8×8 k-mesh for the density of states): 17 s on 16 vCPUs (AMD EPYC).", "Together these used 16 vCPU-minutes."]}}